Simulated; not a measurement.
{"series": "Permittivity and gap: Ruddlesden–Popper Sr₅Ti₄O₁₃ with 1 M for Ti in 2 formula units, stress-free", "what_changes": "M", "about": "These values are gathered from the members' own records, and the series may have further members that aren't given here. A pair of members is compared in the methods that have both. The methods disagree on it if two put it in opposite orders, each by more than any stated margin, and it's otherwise too close to tell if one is within that margin. Signs are counted likewise. A percentage is null where the mean size is within the margin. Agreement between methods doesn't show that they're right.", "quantities": [{"quantity": "1000 over the mean static permittivity", "methods_and_checks": ["DFT in VASP at 0 K, in small ordered cells, from structures that the learned potential PET-MAD proposed. Each functional has its own relaxations. A ferroelectric cell's permittivity is that of one frozen domain. So a dopant or strain that makes it more polar can lower it here, and yet raise it at room temperature, by bringing the Curie point nearer. No such permittivity has a check against measurements. Of the checks against measurements that bear on such cells, r²SCAN+rVV10 passed 2 and missed 3, as the members' records say. It missed the check of changes with doping and alloying. A doped cell is one arrangement in one shape of cell, either of which can decide the sign of a change."], "members": [{"member": "Hf", "note": "By formal charges, its ions' shifts give a polarisation in µC/cm² of 0.7 in r²SCAN+rVV10, 2.5 in PBEsol and 0.5 in the LDA. Its own record lists a doubt.", "r²SCAN+rVV10": 2.9, "PBEsol": 4.1, "LDA": 6.0}, {"member": "Sn", "note": "By formal charges, its ions' shifts give a polarisation in µC/cm² of 0.5 in r²SCAN+rVV10, 1.6 in PBEsol and 0.5 in the LDA. Its own record lists a doubt.", "r²SCAN+rVV10": 5.0, "PBEsol": 3.7, "LDA": 7.9}, {"member": "Zr", "note": "By formal charges, its ions' shifts give a polarisation in µC/cm² of 0.8 in r²SCAN+rVV10, 2.8 in PBEsol and 0.6 in the LDA. Its own record lists a doubt.", "r²SCAN+rVV10": 2.1, "PBEsol": 4.5, "LDA": 5.6}], "agreement": {"margin": 0.3, "all methods": {"on_each_member's_sign": {"agree": 3, "disagree": 0}, "on_each_pair's_order": {"agree": 0, "disagree": 3}}, "PBEsol against r²SCAN+rVV10": {"on_each_member's_sign": {"agree": 3, "disagree": 0}, "on_each_pair's_order": {"agree": 0, "disagree": 3}, "mean_difference": 0.767, "mean_absolute_difference_as_percent_of_the_mean_size": 49.0, "mean_absolute_difference_in_changes_between_members_as_percent_of_their_mean_size": 127.6}, "LDA against r²SCAN+rVV10": {"on_each_member's_sign": {"agree": 3, "disagree": 0}, "on_each_pair's_order": {"agree": 3, "disagree": 0}, "mean_difference": 3.17, "mean_absolute_difference_as_percent_of_the_mean_size": 95.0, "mean_absolute_difference_in_changes_between_members_as_percent_of_their_mean_size": 20.7}}}, {"quantity": "the permittivity between fields of ±1 MV/cm along the most polarisable axis", "methods_and_checks": ["DFT in VASP at 0 K, in small ordered cells, from structures that the learned potential PET-MAD proposed. Each functional has its own relaxations. Of the checks against measurements that bear on such cells, r²SCAN+rVV10 passed none and missed 1, as the members' records say. A doped cell is one arrangement in one shape of cell, either of which can decide the sign of a change."], "members": [{"member": "Hf", "note": "The field switches it in PBEsol. Its own record lists a doubt.", "r²SCAN+rVV10": 139.0, "PBEsol": 161.0, "LDA": 126.0}, {"member": "Sn", "note": "Its own record lists a doubt.", "r²SCAN+rVV10": 125.0, "PBEsol": 143.0, "LDA": 111.0}, {"member": "Zr", "note": "The field switches it in PBEsol. Its own record lists a doubt.", "r²SCAN+rVV10": 144.0, "PBEsol": 166.0, "LDA": 130.0}], "agreement": {"margin": 3.9, "all methods": {"on_each_member's_sign": {"agree": 3, "disagree": 0}, "on_each_pair's_order": {"agree": 3, "disagree": 0}}, "PBEsol against r²SCAN+rVV10": {"on_each_member's_sign": {"agree": 3, "disagree": 0}, "on_each_pair's_order": {"agree": 3, "disagree": 0}, "mean_difference": 20.7, "mean_absolute_difference_as_percent_of_the_mean_size": 15.2, "mean_absolute_difference_in_changes_between_members_as_percent_of_their_mean_size": 21.1}, "LDA against r²SCAN+rVV10": {"on_each_member's_sign": {"agree": 3, "disagree": 0}, "on_each_pair's_order": {"agree": 3, "disagree": 0}, "mean_difference": -13.7, "mean_absolute_difference_as_percent_of_the_mean_size": 10.0, "mean_absolute_difference_in_changes_between_members_as_percent_of_their_mean_size": 5.3}}}, {"quantity": "the gap, in eV", "methods_and_checks": ["DFT in VASP at 0 K, in small ordered cells, from structures that the learned potential PET-MAD proposed. Each functional has its own relaxations, but for the hybrids and any G₀W₀, which are on the r²SCAN+rVV10 structures. Of the checks against measurements that bear on such cells, HSE06 passed 1 and missed none, as the members' records say. A doped cell is one arrangement in one shape of cell, either of which can decide the sign of a change."], "members": [{"member": "Hf", "note": "Its own record lists a doubt.", "r²SCAN+rVV10": 2.24, "PBEsol": 1.85, "LDA": 1.86, "HSE06": 3.38, "dielectric-dependent hybrid": 3.46}, {"member": "Sn", "note": "Its own record lists a doubt.", "r²SCAN+rVV10": 2.25, "PBEsol": 1.86, "LDA": 1.87, "HSE06": 3.38, "dielectric-dependent hybrid": 3.49}, {"member": "Zr", "note": "Its own record lists a doubt.", "r²SCAN+rVV10": 2.23, "PBEsol": 1.85, "LDA": 1.86, "HSE06": 3.37, "dielectric-dependent hybrid": 3.45}], "agreement": {"margin": 0.02, "all methods": {"on_each_member's_sign": {"agree": 3, "disagree": 0}, "on_each_pair's_order": {"agree": 0, "disagree": 0, "too_close_to_tell": 3}}, "PBEsol against r²SCAN+rVV10": {"on_each_member's_sign": {"agree": 3, "disagree": 0}, "on_each_pair's_order": {"agree": 0, "disagree": 0, "too_close_to_tell": 3}, "mean_difference": -0.387, "mean_absolute_difference_as_percent_of_the_mean_size": 17.3, "mean_absolute_difference_in_changes_between_members_as_percent_of_their_mean_size": null}, "LDA against r²SCAN+rVV10": {"on_each_member's_sign": {"agree": 3, "disagree": 0}, "on_each_pair's_order": {"agree": 0, "disagree": 0, "too_close_to_tell": 3}, "mean_difference": -0.377, "mean_absolute_difference_as_percent_of_the_mean_size": 16.8, "mean_absolute_difference_in_changes_between_members_as_percent_of_their_mean_size": null}, "HSE06 against r²SCAN+rVV10": {"on_each_member's_sign": {"agree": 3, "disagree": 0}, "on_each_pair's_order": {"agree": 0, "disagree": 0, "too_close_to_tell": 3}, "mean_difference": 1.14, "mean_absolute_difference_as_percent_of_the_mean_size": 50.7, "mean_absolute_difference_in_changes_between_members_as_percent_of_their_mean_size": null}, "dielectric-dependent hybrid against r²SCAN+rVV10": {"on_each_member's_sign": {"agree": 3, "disagree": 0}, "on_each_pair's_order": {"agree": 0, "disagree": 0, "too_close_to_tell": 3}, "mean_difference": 1.23, "mean_absolute_difference_as_percent_of_the_mean_size": 54.8, "mean_absolute_difference_in_changes_between_members_as_percent_of_their_mean_size": null}}}]}